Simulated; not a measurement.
{"formula": "PbBiO2Cl", "space_group": "Cmcm", "property": "Bader charges", "method": {"name": "r²SCAN, with Bader's analysis of the density", "program": "our DFT code", "known_error": "In our tests on over 100 crystals, our DFT code's and VASP's mean charges of an element differed by 0.01 e in the median, and by about 0.3 e at most, in perchlorates, where our DFT code's match a calculation with all the electrons."}, "notes": ["A Bader charge is not an oxidation state: in a salt it's usually smaller, and in an alloy it also counts how the atoms share the space.", "Our own script averages the atoms' charges, and gives any maximum of the density on a bond between two like atoms of a non-metal or metalloid to those atoms.", "The values leave out spin–orbit coupling.", "The remaining notes are on the crystal's structure and ground state.", "With spin–orbit coupling a gap in r²SCAN is usually too narrow, so it needn't be nearer the real one than the gap without."], "structure": {"cell": {"a": 5.649, "b": 12.501, "c": 5.592}, "sites": [["Pb", "4c", 0, 0.1064, 0.25], ["Bi", "4c", 0, 0.4118, 0.25], ["O", "8e", 0.2634, 0, 0], ["Cl", "4c", 0, 0.7549, 0.25]], "relaxed_in": "r²SCAN", "starting_structure": "a measured one from the Crystallography Open Database"}, "values": {"mean_charges_e": {"Pb": 1.38, "Bi": 1.88, "O": -1.24, "Cl": -0.78}, "mean_basin_volumes_Å3": {"Pb": 22.1, "Bi": 20.5, "O": 13.4, "Cl": 29.4}}, "ground_state": {"method": "r²SCAN", "program": "our DFT code", "energy_above_hull_meV_per_atom": 0, "magnetic_order": "none"}, "notes_on_the_results": {"notes": ["The remaining notes are on the crystal's structure and ground state.", "Without spin–orbit coupling, a wide gap in r²SCAN of an oxide of Bi is typically within about 10% of the measured edge of absorption."]}, "run_times": {"this_property": ["Our DFT code, r²SCAN single point with Bader charges (10 atoms, 200 k-points): 12 s on 4 vCPUs (AMD EPYC)."]}}